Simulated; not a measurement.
{"formula": "Pd2Cu2Au7", "space_group": "Immm", "property": "orbital make-up of the electronic states", "method": {"name": "r²SCAN, with Löwdin's projections of the states", "program": "our DFT code", "known_error": "In our tests on 61 crystals, our DFT code and VASP agreed within 0.05 eV on a centre and 1 point on a share nine times in ten, but another choice of orbitals often changes a share by 10 to 60% of itself, and typically moves a centre by 0.1 eV, or by 0.3 for an early metal's d and 0.7 for a metal's p."}, "notes": ["Our DFT code projects the states on free atoms' orbitals, made orthogonal by Löwdin's method, and our own script averages over energy, so counts and shares are approximate.", "A shell's centre is the mean energy of the middle 80% of its filled states, over all its element's atoms, and its marks are the means around their 10% and 90% points. Its count includes its share of the bonds, so a formally empty shell has one too.", "Energies are from the Fermi level, and states are counted down to −12 eV. A shell may have gaps between its marks, so its centre is a mean and needn't be a level. Weight in a distant band can pull a mark far out, and the centre too.", "Densities of states are of both spins, and are converged to about 5%, except beside narrow peaks and in dips. Those at the Fermi level are averaged over about 0.1 eV, so beside a steep edge they take in its tail.", "These states are calculated without spin–orbit coupling, which would split Au 5d."], "caution": "Some of these results are doubtful; see the notes after them.", "values": {"filled_shells": {"Pd 4d": {"electrons_per_atom": 9.5, "centre_eV": -2.53, "lower_mark_eV": -5.2, "upper_mark_eV": -1.0}, "Cu 3d": {"electrons_per_atom": 9.8, "centre_eV": -2.36, "lower_mark_eV": -4.3, "upper_mark_eV": -1.4}, "Au 5d": {"electrons_per_atom": 9.8, "centre_eV": -4.19, "lower_mark_eV": -6.0, "upper_mark_eV": -2.0}}, "states_at_the_fermi_level_per_eV_per_atom": 0.31, "mean_states_per_eV_per_atom_in_ranges_from_the_fermi_level": {"−1.5 to 0 eV": 0.78, "−0.3 to 0 eV": 0.31, "0 to 0.3 eV": 0.29, "0 to 1.5 eV": 0.29}, "shares_at_the_fermi_level_percent": {"Pd 4d": 20, "Au 5d": 18, "Cu 3d": 6, "the rest": 55}, "states_at_the_fermi_level_per_eV_per_atom_of_its_element": {"Pd 4d": 0.35, "Cu 3d": 0.11, "Au 5d": 0.091}}, "structure": {"cell": {"a": 4.607, "b": 8.739, "c": 9.086}, "sites": [["Pd", "4i", 0, 0, 0.2379], ["Cu", "4g", 0, 0.1565, 0], ["Au", "2b", 0, 0.5, 0.5], ["Au", "4h", 0, 0.1652, 0.5], ["Au", "8l", 0, 0.3361, 0.2224]], "relaxed_in": "r²SCAN", "starting_structure": "a calculated one from the Alexandria database"}, "ground_state": {"method": "r²SCAN", "program": "our DFT code", "energy_above_hull_meV_per_atom": 79, "magnetic_order": "none"}, "notes_on_the_results": {"notes": ["Within 1.5 eV of the Fermi level the density of states, per eV and atom and averaged over about 0.1 eV, is highest (2.01) at the lower end of that range. Within 1.5 eV of the Fermi level it is lowest (0.24) at −0.55 eV.", "The rest of the states lies in shells that aren't named, such as most elements' outer s, or in no orbital, as between the atoms. At the Fermi level it is so large that the named shells are a poor description. Most metals' empty p shells aren't projected on, so their neighbours' counts and shares take in part of that weight."]}, "run_times": {"this_property": ["Our DFT code, r²SCAN single point with density of states (11 atoms, 9×9×9 k-mesh, 16×16×16 k-mesh for the density of states): 1.7 min on 16 vCPUs (Intel Xeon)."]}}